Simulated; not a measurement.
{"formula": "LiTl3Zr2S6", "space_group": "C2/m", "property": "band gap", "method": {"name": "HSE06, without phonons or spin–orbit coupling, but for the values that name the coupling", "program": "dft", "known_error": "In our tests on 150 semiconductors to which it gave 1 to 4 eV, HSE06 missed the measured gap by 0.3 eV on average, and was up to about 1 eV too narrow in ionic ones."}, "notes": ["HSE06's band edges were sought on its k-mesh, at points where the ground state's bands lie at or near their edges, and where its own levels pointed to a narrower gap. So a place that symmetry doesn't fix is usually taken from those bands, and is only rough.", "The change that spin–orbit coupling makes to the gap is from HSE06 made self-consistent with it.", "In our tests on 16 gaps under 4 eV, HSE06 with the coupling was 0.2 eV narrower than measured on average, and it can be 1 eV narrower in an ionic crystal.", "Coordinates of k are in the reciprocal axes of the conventional cell."], "values": {"band_gap_eV": 1.51, "gap_type": "indirect", "valence_top_at": "zone-boundary point k = (0, 0, 0.5)", "conduction_bottom_at": "zone-boundary point k = (0, 1, 0)", "least_direct_gap_eV": 1.99, "least_direct_gap_at": "near k = (0, 0.13, 0.5)", "band_gap_with_spin_orbit_eV": 1.39, "least_direct_gap_with_spin_orbit_eV": 1.82}, "structure": {"cell": {"a": 6.601, "b": 11.454, "c": 7.753, "beta": 106.16}, "sites": [["Li", "2a", 0, 0, 0], ["Tl", "2d", 0, 0.5, 0.5], ["Tl", "4h", 0, 0.1604, 0.5], ["Zr", "4g", 0, 0.3335, 0], ["S", "4i", 0.2856, 0, 0.813], ["S", "8j", 0.241, 0.1765, 0.1955]], "relaxed_in": "r²SCAN", "starting_structure": "a calculated one from the Alexandria database"}, "ground_state": {"method": "r²SCAN", "program": "dft", "energy_above_hull_meV_per_atom": 9, "band_gap_eV": 1.26, "band_gap_with_spin_orbit_eV": 1.14, "magnetic_order": "none"}, "run_times": {"this_property": ["HSE06 single point with band energies, 2 runs (12 atoms, bands at 2 k-points): 6 s (18 k-points) and 44 s (4×4×4 k-mesh) on 16 vCPUs.", "HSE06+SOC single point with band energies (12 atoms, 18 k-points, bands at 2 k-points): 42 s on 16 vCPUs (AMD EPYC).", "Together these used 25 vCPU-minutes."]}}